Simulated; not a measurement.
{"formula": "MgFeRh2", "space_group": "Fm-3m", "property": "optical response and colour of a metal", "method": {"name": "r²SCAN", "program": "dft", "known_error": "In our tests on 21 metals, its reflectance near 633 nm missed the measured one by 4 percentage points in the median, but by 19 to 28 in copper, TiN and AuAl₂, and in an earlier test by 38 in VN."}, "notes": ["The spectrum is that of independent particles, without local fields or spin–orbit coupling. The free electrons' damping isn't calculated, but taken as 0.1 eV. The transitions between bands are smeared by 0.1 eV, and their lifetimes, which would smooth peaks and dips, are left out.", "A reflectance is a flat surface's at normal incidence, and the colour is that of its mirror reflection in daylight. They and ε are means over polarisations. The film is free-standing and has that mean ε, and the sunlight is AM1.5G. The sphere is far smaller than the wavelength, and a value for a range is a mean over photon energy.", "These are the figures of the magnetic order that is given, and can change much with that order. The plasma energy and colour can be far off if the moments are false.", "The lowest plasmon is taken as the first energy at which ε₁ rises through zero with an ε₂ under 2, or under 5 if that zero is sharp. The strongest peak of energy loss can lie far higher. Over 8 eV ε₁ often grazes zero, so the plasmon can be many eV wide, and another zero could have counted. Its energy hasn't been tested against measurement.", "The remaining notes are on the crystal's structure and ground state.", "r²SCAN puts the magnetic metals Cr, Fe and Co too low in energy beside many of their compounds, so one that has been made can seem unstable, most of all where that element is among its competing phases.", "r²SCAN can give a metal moments that are too large, or that the real one lacks, and can choose the wrong order."], "structure": {"cell": {"a": 6.053}, "sites": [["Mg", "4a", 0, 0, 0], ["Fe", "4b", 0.5, 0.5, 0.5], ["Rh", "8c", 0.25, 0.25, 0.25]], "relaxed_in": "r²SCAN", "starting_structure": "a calculated one from the Open Quantum Materials Database"}, "values": {"unscreened_plasma_energy_of_free_electrons_eV": 4.91, "lowest_plasmon_eV": 8.11, "interband_onset_eV": null, "reflectance_percent": {"450 nm": 62, "550 nm": 60, "633 nm": 59, "650 nm": 59}, "permittivity_at_633_nm": {"ε1": 2.6, "ε2": 31}, "interband_ε2": {"0.5 eV": 10, "0.75 eV": 6.9, "1 eV": 12, "1.25 eV": 30, "1.5 eV": 33, "2 eV": 30, "3 eV": 17, "5 eV": 5.2}, "colour_CIELAB": {"L*": 82, "a*": 0, "b*": -1, "C*": 1}, "sunlight_absorbed_by_an_opaque_piece_percent": 41, "daylight_through_a_10_nm_film_percent": 15, "absorption_of_a_small_sphere_in_water_um2_per_um3": {"400 to 700 nm": 11, "700 to 1350 nm": 3.6}, "mean_interband_ε2_from_800_to_2500_nm": 18}, "ground_state": {"method": "r²SCAN", "program": "dft", "energy_above_hull_meV_per_atom": 14, "magnetic_order": "ferromagnetic"}, "notes_on_the_results": {"notes": ["The mean ε₁ first rises through zero at 0.83 eV, but with an ε₂ of 13 that is too damped to count as a plasmon. The lowest zero that is sharp, or has little loss, is the plasmon at 8.11 eV.", "Up to 8 eV, the mean ε₂ of the transitions between bands has a local peak of 34 at 1.4 eV. It is already over 1 at 0.3 eV, the lowest energy that is looked at, so no onset is given. A clear window, in which it stays under 1 just above the plasmon, is looked for only where the plasmon lies under 5 eV.", "Between 0.5 and 5 eV, a small sphere of it in water absorbs with its most prominent peak at 0.80 eV, where its cross-section for each volume is 6.6 μm² per μm³ and ε is −3.3 + 13i. By 5 eV that cross-section has risen further, to 103. The sphere's plasmon needs ε₁ near −3.5 and a small ε₂.", "The remaining notes are on the crystal's structure and ground state.", "The crystal lies 14 meV per atom above another structure of this formula, one from OQMD in space group P4/mmm."]}, "run_times": {"this_property": ["r²SCAN single point with independent-particle optics (4 atoms, 16×16×16 k-mesh, 66 bands, k·p interpolation between the k-points, spin-polarised): 36 s on 4 vCPUs (AMD EPYC)."]}}